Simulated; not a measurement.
{"material": "amorphous Hf₅₆Zr₂₀La₁₉Y₅ oxide", "family": "amorphous high-κ oxides", "design": {"base": "Hf", "second": "Y", "second_percent": 5, "third": "Zr", "third_percent": 20, "fourth": "La", "fourth_percent": 19, "nitrogen": 0}, "nominal_atomic_percent": {"Hf": 19.44, "La": 6.6, "O": 65.28, "Y": 1.74, "Zr": 6.94}, "method": "One cell of this glass, which learned potentials quenched from the melt and DFT then relaxed. One cell's values scatter about the glass's. Springs kept the hot anions from pairing. So fast a quench leaves more disorder than a real glass has, and the composition may really crystallise or unmix. VASP then calculated the cells in r²SCAN+rVV10 at one k-point, without spin. A cell counts as relaxed if no force is over 0.15 eV/Å. A learned potential proposes how the ions follow a strain or a field, and directions in which it slides are pinned. That can leave one cell's modulus a fifth too high. The moduli are Voigt's averages, an upper bound. Neighbours are counted within 1.32 times the cation's usual distance to its three nearest anions, and their means are over the cations. The mean bond length averages each kind of bond's median. The formation energy is from the elements' crystals and molecules, whose runs had their own cutoff and k-meshes, with no correction. The electrons' responses are plain r²SCAN's. The spectrum is of independent electrons on a finer mesh, with the empty bands raised by HSE06's shift. Tauc's line is fitted where α is 30,000 to 200,000 per cm, and no gap is given where it ends well below the cells' lowest transitions. The index is at 633 nm, from ε∞ in a finite field, with that spectrum's dispersion.", "check_against_measurements": {"summary": "Against measurements on dense films and bulk glasses of oxides and oxynitrides, this method's mean error, and its root-mean-square error in a change, were: density 1% low and 5% (45 cases); Young's modulus 18% low and 21% (29 cases); index 1% high and 3% (34 cases); dielectric constant κ 3% low and 37% (76 cases); Tauc gap 13% low and 23% (31 cases, and 1 with no value). Over amorphous materials of all sorts, they were 1% high and 2% for 50 bond lengths, and 1% high and 13% for 53 coordination numbers. No formation energy or thermal conductivity was compared.", "properties": {"density": {"bar": "met", "least_change_taken_as_resolved": "12%"}, "Young's modulus": {"bar": "missed, with an error in a change of 21% (23% among films), against a bar of 11% and 64% for predicting no change", "least_change_taken_as_resolved": "26%"}, "refractive index": {"bar": "missed, with an error in a change of 4.1% among films, against a bar of 3.5% and 19% for predicting no change", "least_change_taken_as_resolved": "7%"}, "dielectric constant κ": {"bar": "missed, with an error in a change of 37% (45% among films), against a bar of 15% and 90% for predicting no change", "least_change_taken_as_resolved": "57%"}, "Tauc gap": {"bar": "missed, with an error in a change of 23%, against a bar of 9% and 39% for predicting no change", "least_change_taken_as_resolved": "26%"}, "mean bond length": {"bar": "missed, with an error in a change of 2.7% among films, against a bar of 2% and 22% for predicting no change", "least_change_taken_as_resolved": "4%"}, "mean coordination number": {"bar": "missed, with an error in a change of 13% (15% among films), against a bar of 10% and 69% for predicting no change", "least_change_taken_as_resolved": "17%"}}}, "atoms_in_the_cell": {"Hf": 19, "La": 7, "O": 65, "Y": 3, "Zr": 6}, "density_g_per_cm3": 7.604, "youngs_modulus_gpa": 125.026, "mean_coordination": 6.457, "mean_bond_length_angstrom": 2.206, "formation_energy_ev_per_atom": -3.755, "bulk_modulus_gpa": 118.795, "shear_modulus_gpa": 47.194, "failures": [], "structure_from_the_learned_potential": {"cubic_cell_side_angstrom": 11.082, "positions_angstrom": {"Hf": [[2.587, 4.391, 3.961], [0.805, 9.052, 3.338], [7.265, 8.4, 6.78], [4.802, 5.489, 6.281], [4.764, 2.101, 1.736], [4.8, 5.502, 1.108], [6.351, 8.137, 1.126], [7.481, 6.505, 3.939], [2.552, 1.144, 9.422], [10.511, 6.388, 5.315], [10.292, 0.88, 3.562], [4.433, 7.967, 3.928], [10.333, 4.158, 2.803], [1.004, 9.539, 10.117], [11.045, 6.628, 8.98], [9.608, 8.732, 1.264], [8.085, 5.478, 7.742], [8.884, 9.12, 9.281], [9.956, 2.844, 6.271]], "La": [[8.388, 5.097, 11.035], [6.331, 10.827, 3.936], [4.284, 7.476, 9.332], [0.461, 10.214, 6.635], [1.516, 6.778, 1.08], [5.288, 3.282, 9.372], [10.013, 1.527, 10.069]], "O": [[10.904, 8.718, 8.563], [1.709, 7.637, 9.918], [0.682, 3.107, 6.873], [5.56, 3.738, 6.93], [3.666, 2.118, 0.027], [10.188, 10.115, 10.722], [3.976, 5.034, 10.429], [5.197, 9.34, 10.942], [6.444, 10.277, 6.29], [0.25, 8.271, 5.105], [8.373, 0.531, 3.102], [8.234, 2.671, 10.905], [3.546, 5.909, 7.74], [10.047, 7.399, 10.788], [0.246, 4.656, 1.133], [9.342, 5.713, 3.731], [9.308, 4.755, 6.301], [2.991, 4.889, 1.941], [8.046, 7.88, 2.344], [10.86, 7.555, 2.413], [1.14, 10.96, 4.117], [10.021, 0.683, 5.688], [1.602, 2.599, 3.793], [1.133, 1.999, 10.496], [2.642, 8.322, 3.008], [8.588, 7.215, 5.619], [8.612, 7.316, 8.313], [5.764, 6.646, 2.649], [10.103, 2.044, 1.846], [7.626, 2.114, 5.651], [10.001, 2.819, 4.251], [9.229, 2.153, 7.983], [7.848, 9.135, 0.105], [7.076, 4.619, 9.166], [10.303, 10.1, 2.589], [3.762, 6.198, 4.621], [2.801, 10.498, 10.419], [3.764, 0.491, 2.657], [4.111, 9.621, 4.999], [6.297, 7.968, 4.905], [3.91, 7.404, 0.802], [1.276, 9.237, 1.062], [1.232, 5.098, 9.457], [0.713, 5.236, 4.103], [6.273, 6.59, 7.263], [9.64, 5.147, 9.084], [2.974, 3.016, 8.673], [3.642, 9.12, 7.863], [6.357, 6.48, 0.031], [3.133, 4.098, 5.875], [6.197, 0.894, 0.704], [4.847, 1.192, 5.313], [5.78, 3.733, 1.01], [8.105, 0.057, 9.327], [6.366, 2.049, 3.101], [0.511, 6.117, 7.062], [5.332, 9.246, 2.525], [6.392, 4.986, 4.755], [2.579, 0.463, 6.429], [6.687, 9.064, 8.703], [0.924, 0.08, 8.752], [8.921, 9.635, 7.207], [4.125, 3.023, 3.561], [4.941, 0.665, 8.742], [8.4, 4.086, 2.121]], "Y": [[3.478, 9.748, 1.287], [2.063, 3.835, 11.034], [8.071, 0.538, 7.096]], "Zr": [[2.878, 1.187, 4.422], [6.22, 10.766, 10.032], [5.986, 2.925, 5.031], [1.963, 4.442, 7.59], [4.342, 10.568, 6.815], [7.956, 2.146, 1.739]]}}, "structure_relaxed_by_dft": {"cubic_cell_side_angstrom": 11.073, "positions_angstrom": {"Hf": [[2.598, 4.398, 3.957], [0.8, 9.053, 3.331], [7.267, 8.386, 6.769], [4.809, 5.482, 6.272], [4.753, 2.087, 1.735], [4.802, 5.491, 1.117], [6.344, 8.126, 1.119], [7.482, 6.501, 3.932], [2.549, 1.139, 9.392], [10.51, 6.383, 5.302], [10.286, 0.879, 3.559], [4.426, 7.959, 3.924], [10.341, 4.158, 2.803], [1.009, 9.532, 10.112], [11.036, 6.623, 8.965], [9.597, 8.724, 1.262], [8.079, 5.463, 7.734], [8.871, 9.097, 9.274], [9.948, 2.84, 6.259]], "La": [[8.389, 5.092, 11.025], [6.302, 10.818, 3.924], [4.285, 7.45, 9.331], [0.445, 10.194, 6.631], [1.517, 6.767, 1.083], [5.282, 3.274, 9.388], [10.004, 1.5, 10.087]], "O": [[10.903, 8.706, 8.555], [1.713, 7.629, 9.923], [0.693, 3.134, 6.823], [5.569, 3.741, 6.937], [3.662, 2.106, 0.03], [10.177, 10.098, 10.714], [3.98, 5.035, 10.419], [5.191, 9.325, 10.929], [6.444, 10.267, 6.286], [0.249, 8.267, 5.101], [8.358, 0.53, 3.114], [8.205, 2.65, 10.903], [3.537, 5.914, 7.717], [10.014, 7.401, 10.765], [0.232, 4.657, 1.113], [9.341, 5.709, 3.731], [9.315, 4.757, 6.292], [2.988, 4.887, 1.935], [8.035, 7.863, 2.341], [10.848, 7.552, 2.408], [1.137, 10.956, 4.11], [10.014, 0.685, 5.674], [1.582, 2.609, 3.771], [1.133, 1.987, 10.481], [2.637, 8.316, 3.004], [8.588, 7.213, 5.607], [8.615, 7.303, 8.291], [5.754, 6.628, 2.649], [10.093, 2.053, 1.848], [7.633, 2.14, 5.667], [9.984, 2.821, 4.242], [9.262, 2.131, 7.985], [7.827, 9.152, 0.11], [7.065, 4.615, 9.162], [10.289, 10.099, 2.577], [3.765, 6.181, 4.607], [2.796, 10.5, 10.418], [3.76, 0.485, 2.668], [4.102, 9.602, 5.009], [6.287, 7.956, 4.902], [3.923, 7.395, 0.813], [1.259, 9.241, 1.068], [1.231, 5.102, 9.447], [0.721, 5.237, 4.085], [6.264, 6.589, 7.264], [9.632, 5.141, 9.062], [2.952, 3.026, 8.681], [3.633, 9.135, 7.88], [6.362, 6.467, 0.033], [3.154, 4.08, 5.865], [6.175, 0.876, 0.725], [4.842, 1.189, 5.314], [5.776, 3.722, 1.01], [8.102, 0.05, 9.312], [6.357, 2.055, 3.11], [0.514, 6.117, 7.054], [5.322, 9.227, 2.523], [6.391, 4.981, 4.758], [2.575, 0.48, 6.44], [6.699, 9.046, 8.699], [0.915, 0.079, 8.743], [8.925, 9.629, 7.196], [4.11, 3.014, 3.553], [4.958, 0.673, 8.741], [8.395, 4.106, 2.115]], "Y": [[3.472, 9.746, 1.286], [2.061, 3.823, 11.008], [8.069, 0.537, 7.09]], "Zr": [[2.861, 1.203, 4.426], [6.23, 10.75, 10.039], [5.982, 2.924, 5.036], [1.965, 4.457, 7.576], [4.343, 10.571, 6.811], [7.944, 2.164, 1.756]]}}, "run_times": ["melt and quench on the learned potential PET-MAD-S 1.6 (with VASP's single points, to correct its pressure), 6 runs (98 to 101 atoms): 4,536 to 7,213 s each on 4 vCPUs (AMD EPYC, Intel Xeon).", "r²SCAN+rVV10 relaxation in VASP, 6 runs (98 to 101 atoms): 304 to 1,613 s each on 16 vCPUs (AMD EPYC, Intel Xeon).", "r²SCAN response to a field in VASP, 4 runs (98 to 101 atoms): 1,462 to 2,924 s each on 16 vCPUs (AMD EPYC, Intel Xeon).", "r²SCAN+rVV10 force constants in VASP, 4 runs (98 to 101 atoms): 642 to 1,042 s each on 16 vCPUs (AMD EPYC, Intel Xeon).", "r²SCAN+rVV10 elastic constants in VASP, 6 runs (98 to 101 atoms): 1,309 to 3,259 s each on 16 vCPUs (AMD EPYC, Intel Xeon).", "HSE06 levels in VASP, 4 runs (98 to 101 atoms): 225 to 571 s each on 16 vCPUs (AMD EPYC, Intel Xeon).", "r²SCAN optical spectrum in VASP, 4 runs (98 to 101 atoms): 940 to 1,260 s each on 16 vCPUs (AMD EPYC)."]}